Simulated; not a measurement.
{"formula": "Mg6AgGa5", "space_group": "Cmmm", "property": "electric field gradients and quadrupole couplings", "method": {"name": "r²SCAN", "program": "dft", "known_error": "In our tests on 74 crystals, 83 quadrupole couplings of various elements lay typically 10% from the measured ones, and within 25% four times in five, though small ones can be far off."}, "notes": ["The gradients are for atoms at rest. Vzz is the tensor's principal value of largest size. A coupling is the size of eQVzz/h, for the isotope's tabulated quadrupole moment Q (Stone, IAEA, INDC(NDS)-0833, 2021). A site's number counts its element's sites in the structure's order."], "caution": "Some of these results are doubtful; see the notes after them.", "structure": {"cell": {"a": 4.263, "b": 12.824, "c": 8.061}, "sites": [["Mg", "4k", 0, 0, 0.2511], ["Mg", "8n", 0, 0.3328, 0.2449], ["Ag", "2b", 0.5, 0, 0], ["Ga", "2c", 0.5, 0, 0.5], ["Ga", "4i", 0, 0.1632, 0], ["Ga", "4j", 0, 0.1695, 0.5]], "relaxed_in": "r²SCAN", "starting_structure": "a calculated one from the Alexandria database"}, "values": {"sites": {"Mg1": {"Vzz_1e21_V_per_m2": -0.18, "asymmetry": 0.17, "isotope": "25Mg", "quadrupole_coupling_size_MHz": 0.89, "highest_NQR_line_MHz": 0.265}, "Mg2": {"Vzz_1e21_V_per_m2": 0.23, "asymmetry": 0.94, "isotope": "25Mg", "quadrupole_coupling_size_MHz": 1.12, "highest_NQR_line_MHz": 0.3}, "Ag": {"Vzz_1e21_V_per_m2": 2.2, "asymmetry": 0.56}, "Ga1": {"Vzz_1e21_V_per_m2": -2.63, "asymmetry": 0.27, "Vzz_axis": "along c", "isotope": "69Ga", "quadrupole_coupling_size_MHz": 10.9, "highest_NQR_line_MHz": 5.5}, "Ga2": {"Vzz_1e21_V_per_m2": -3.06, "asymmetry": 0.36, "Vzz_axis": "along c", "isotope": "69Ga", "quadrupole_coupling_size_MHz": 12.7, "highest_NQR_line_MHz": 6.46}, "Ga3": {"Vzz_1e21_V_per_m2": -3.1, "asymmetry": 0.05, "Vzz_axis": "along c", "isotope": "69Ga", "quadrupole_coupling_size_MHz": 12.8, "highest_NQR_line_MHz": 6.41}}}, "ground_state": {"method": "r²SCAN", "program": "dft", "energy_above_hull_meV_per_atom": 49, "magnetic_order": "none"}, "notes_on_the_results": {"notes": ["At Ga1, a coarser mesh of k-points changes the gradient by 12%.", "At Ga3, a coarser mesh of k-points changes the gradient by 7%.", "By Löwdin's projections, Ga1's p orbital along the axis of Vzz holds 1.19 electrons, and the two across it 0.84 each on average; Ga2's p orbital along the axis of Vzz holds 1.16 electrons, and the two across it 0.96 each on average; Ga3's p orbital along the axis of Vzz holds 1.15 electrons, and the two across it 0.84 each on average. These counts move charge from anions to cations, so they compare only between sites with like neighbours, and to about 0.03 electron. In our tests such counts followed large changes of a gradient, but not always those of about 10%.", "At Mg1, Mg2 and Ag, a coarser mesh of k-points may change the gradient by up to a quarter, or by 0.04 × 10²¹ V/m² where it is small.", "Where the asymmetry is near 1, Vzz's sign and axis say little.", "The remaining notes are on the crystal's structure and ground state.", "The crystal's relaxation began in space group P2/m with 12 atoms in the primitive cell, and ended within 0.03 Å of the higher symmetry of space group Cmmm."]}, "run_times": {"this_property": ["r²SCAN single point with electric field gradients (12 atoms, 864 k-points): 21 s on 16 vCPUs (AMD EPYC).", "r²SCAN single point with electric field gradients (12 atoms, 384 k-points): 27 s on 4 vCPUs (AMD EPYC).", "r²SCAN single point (12 atoms, 384 k-points): 42 s on 4 vCPUs (AMD EPYC).", "Together these used 10 vCPU-minutes."]}}